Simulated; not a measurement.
{"formula": "BaSr2Ti2O7", "space_group": "I4/mmm", "property": "elastic stiffness", "method": {"name": "r²SCAN, from the stresses under strains of about 1% with the atoms relaxed, at 0 K", "program": "dft", "known_error": "In our tests of r²SCAN on semiconductors and insulators without moments, the bulk modulus was typically 6% from the measured one (167 crystals), and the shear modulus 4%, mostly too high (57)."}, "notes": ["The constants are the independent ones, in Voigt's notation, with x along a and y in the plane of a and b.", "The first three moduli are a polycrystal's, as Hill's means of Reuss's and Voigt's bounds, and they give the sound speeds and the Debye temperature. The hydrostatic bulk modulus is a single crystal's, in the limit of zero pressure. The minimum conductivity is Cahill's estimate of what vibrations alone would carry in the same solid fully disordered, at high temperature, and isn't the crystal's.", "An elastically stable crystal can still have unstable vibrations.", "The remaining notes are on the crystal's structure and ground state.", "The gap in r²SCAN is typically 20 to 30% too narrow, by our tests."], "structure": {"cell": {"a": 3.945, "c": 20.524}, "sites": [["Ba", "2a", 0, 0, 0], ["Sr", "4e", 0, 0, 0.1848], ["Ti", "4e", 0, 0, 0.3997], ["O", "2b", 0, 0, 0.5], ["O", "4e", 0, 0, 0.3057], ["O", "8g", 0, 0.5, 0.0999]], "relaxed_in": "r²SCAN", "starting_structure": "a calculated one, made by putting other elements into a structure from the Materials Project or the Crystallography Open Database and relaxing it with the learned potential PET-OMat"}, "values": {"bulk_modulus_GPa": 150, "shear_modulus_GPa": 90.2, "young_modulus_GPa": 225, "poisson_ratio": 0.25, "elastically_stable": true, "elastic_constants_GPa": {"C11": 275, "C12": 83.3, "C13": 93.0, "C33": 262, "C44": 83.4, "C66": 105}, "density_g_per_cm3": 5.41, "hydrostatic_bulk_modulus_GPa": 150, "bulk_modulus_bounds_GPa": [150, 150], "shear_modulus_bounds_GPa": [89.8, 90.6], "universal_anisotropy_index": 0.04, "bulk_over_shear_modulus": 1.66, "young_moduli_along_x_y_z_GPa": [231, 231, 213], "linear_compressibilities_along_x_y_z_per_TPa": [2.21, 2.21, 2.25], "longitudinal_sound_speed_km_per_s": 7.07, "transverse_sound_speed_km_per_s": 4.08, "mean_sound_speed_km_per_s": 4.53, "debye_temperature_K": 569, "minimum_lattice_thermal_conductivity_W_per_m_K": 1.5}, "ground_state": {"method": "r²SCAN", "program": "dft", "energy_above_hull_meV_per_atom": 3, "magnetic_order": "none"}, "run_times": {"this_property": ["r²SCAN relaxation in a fixed cell for the elastic constants, 4 runs (12 atoms, 128 k-points): from 13 s (5 steps) to 19 s (8 steps) on 16 vCPUs (AMD EPYC), summing to 64 s.", "r²SCAN relaxation in a fixed cell for the elastic constants (12 atoms, 128 k-points, 1 step): 13 s on 4 vCPUs (AMD EPYC).", "Together these used 18 vCPU-minutes."]}}